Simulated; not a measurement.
{"formula": "Ag6AuIn", "space_group": "P-6m2", "property": "optical response and colour of a metal", "method": {"name": "r²SCAN", "program": "dft", "known_error": "In our tests on 21 metals, its reflectance near 633 nm missed the measured one by 4 percentage points in the median, but by 19 to 28 in copper, TiN and AuAl₂, and in an earlier test by 38 in VN."}, "notes": ["The spectrum is that of independent particles, without local fields or spin–orbit coupling. The free electrons' damping isn't calculated, but taken as 0.1 eV. The transitions between bands are smeared by 0.1 eV, and their lifetimes, which would smooth peaks and dips, are left out.", "A reflectance is a flat surface's at normal incidence, and the colour is that of its mirror reflection in daylight. They and ε are means over polarisations. The film is free-standing and has that mean ε, and the sunlight is AM1.5G. The sphere is far smaller than the wavelength, and a value for a range is a mean over photon energy.", "r²SCAN puts the filled d bands of Ag too high, so any transitions from them begin too low, in a true metal by some tenths of an eV.", "The lowest plasmon is taken as the first energy at which ε₁ rises through zero with an ε₂ under 2, or under 5 if that zero is sharp."], "structure": {"cell": {"a": 5.864, "c": 4.781}, "sites": [["Ag", "3j", 0.5016, 0.4984, 0], ["Ag", "3k", 0.8326, 0.1674, 0.5], ["Au", "1a", 0, 0, 0], ["In", "1d", "1/3", "2/3", 0.5]], "relaxed_in": "r²SCAN", "starting_structure": "a calculated one from the Alexandria database"}, "values": {"unscreened_plasma_energy_of_free_electrons_eV": 6.96, "least_unscreened_plasma_energy_over_polarisations_eV": 6.56, "polarisation_of_plasmon_and_onset": "along c", "lowest_plasmon_eV": null, "interband_onset_eV": null, "reflectance_percent": {"450 nm": 73, "550 nm": 86, "633 nm": 89, "650 nm": 89}, "permittivity_at_633_nm": {"ε1": -21, "ε2": 6.4}, "interband_ε2": {"0.5 eV": 102, "0.75 eV": 70, "1 eV": 55, "1.25 eV": 24, "1.5 eV": 13, "2 eV": 5.3, "3 eV": 3.5, "5 eV": 4.0}, "plasmonic_quality_−ε1/ε2_at_633_nm": 3.3, "colour_CIELAB": {"L*": 94, "a*": 0, "b*": 9, "C*": 9}, "sunlight_absorbed_by_an_opaque_piece_percent": 15, "daylight_through_a_10_nm_film_percent": 41, "width_of_hyperbolic_range_eV": 0.0, "absorption_of_a_small_sphere_in_water_um2_per_um3": {"400 to 700 nm": 24, "700 to 1350 nm": 1.4}, "mean_interband_ε2_from_800_to_2500_nm": 48}, "ground_state": {"method": "r²SCAN", "program": "dft", "energy_above_hull_meV_per_atom": 20, "magnetic_order": "none"}, "notes_on_the_results": {"notes": ["The free electrons' plasma energy is 6.96 eV (6.6 across c and 7.7 along c). The plasmon is given for light polarised along c, where the crystal conducts best. That polarisation's ε₁ first rises through zero at 6.79 eV, but with an ε₂ of 2.4 that is too damped to count as a plasmon. With such a loss a zero counts only if its width is under a fifth of its energy, and this one's width is 5.89 eV. That polarisation has no plasmon up to 23 eV.", "Up to 8 eV, the mean ε₂ of the transitions between bands has a local peak of 4.4 at 4.3 eV. For light polarised along c, the ε₂ of the transitions between bands is already over 1 at 0.3 eV, the lowest energy that is looked at, so no onset is given.", "At 633 nm, depending on the polarisation, it reflects 88% across c and 92% along c, a contrast of 4 points.", "Between 0.5 and 5 eV, a small sphere of it in water absorbs with its most prominent peak at 3.35 eV, where its cross-section for each volume is 102 μm² per μm³ and ε is −3.6 + 3.3i for the polarisation that absorbs most. The sphere's plasmon needs ε₁ near −3.5 and a small ε₂.", "From 6.79 eV to 6.87 eV, ε₁ is negative for one polarisation and positive for another. But to count as hyperbolic it has to be larger in size than ε₂ in both, and no such range is 0.05 eV wide. Within that stretch it comes nearest at 6.83 eV, where ε is −0.04 + 2.4i across c and 0.03 + 2.4i along c."]}, "run_times": {"this_property": ["r²SCAN single point with independent-particle optics (8 atoms, 576 k-points, 117 bands, k·p interpolation between the k-points): 79 s on 4 vCPUs (AMD EPYC)."]}}